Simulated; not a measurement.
{"formula": "NaAg2Bi3S6", "space_group": "C2/m", "property": "refractive index and optical absorption", "method": {"name": "r²SCAN with spin–orbit coupling, by independent particles, with the shift that would give HSE06's gap without the coupling, and without excitons, local fields or phonons", "program": "dft", "known_error": "In our tests it missed 15 measured gaps of compounds of Tl, Pb or Bi by 0.4 eV on average, mostly too low, and eight refractive indices were 4% too high."}, "notes": ["Each transition is smeared by 0.1 eV, which limits how well an onset is placed.", "The remaining notes are on the crystal's structure and ground state.", "r²SCAN puts Cu's and Ag's filled d levels too high, so such a compound's gap is typically 0.6 to 1.1 eV too narrow, and can close.", "With spin–orbit coupling a gap in r²SCAN is usually too narrow, so it needn't be nearer the real one than the gap without."], "structure": {"cell": {"a": 17.39, "b": 4.029, "c": 7.986, "beta": 102.53}, "sites": [["Na", "2a", 0, 0, 0], ["Ag", "4i", 0.3352, 0, 0.6709], ["Bi", "2c", 0, 0, 0.5], ["Bi", "4i", 0.3323, 0, 0.1701], ["S", "4i", 0.1685, 0, 0.0856], ["S", "4i", 0.1688, 0, 0.5803], ["S", "4i", 0.4987, 0, 0.7455]], "relaxed_in": "r²SCAN", "starting_structure": "a calculated one from the Alexandria database"}, "values": {"refractive_index_at_long_wavelengths": 3.67, "electronic_permittivity": 13.5, "refractive_index_at_589_nm": 4.65, "refractive_index_at_589_nm_by_polarisation": {"at 11° from a": 4.44, "along b": 4.79, "at 23° from c": 4.72}, "birefringence_at_long_wavelengths": 0.252, "birefringence_at_589_nm": 0.347, "abbe_number": null, "onset_of_direct_absorption_at_1_per_μm_eV": 1.53, "onset_above_band_gap_eV": 0.6, "onset_of_direct_absorption_at_10_per_μm_eV": 1.82, "direct_absorption_at_589_nm_per_μm": 29, "efficiency_of_an_ideal_solar_cell_0.5_μm_thick_by_direct_absorption_percent": 16.1}, "ground_state": {"method": "r²SCAN", "program": "dft", "energy_above_hull_meV_per_atom": 11, "magnetic_order": "none"}, "notes_on_the_results": {"notes": ["Every transition is moved up by 0.39 eV, which without the coupling would make the least direct gap 1.94 eV, as in HSE06. The coupling narrows r²SCAN's least direct gap by 0.41 eV, to 1.14 eV, which the shift makes 1.53 eV. It narrows r²SCAN's band gap by 0.42 eV, and the same change turns the 1.35 eV in HSE06 into 0.93 eV.", "All polarisations reach 1 per μm together, at 1.53 eV.", "Up to 9 eV, the mean ε₂, smoothed by 0.1 eV, has peaks of 21 at 2.8 eV and 15 at 4.1 eV.", "Light of 589 nm lies above the direct gap, so the index there is the real part of a complex one, which we haven't tested and which can change fast with the wavelength. The mean index doesn't rise from 656 nm to 486, where it is 4.88 and 4.65, so it has no Abbe number.", "Sunlight (AM1.5G) offers 51.7 mA/cm² above the band gap of 0.93 eV, of which a film 500 nm thick on a mirror, with no reflection at its front, absorbs 27.9 by direct transitions. With only the radiative loss of a perfect absorber with that gap, a film's efficiency would be 16.1%. With so indirect a gap a real film also absorbs with a phonon's help, as silicon does, and could be far more efficient.", "Without the coupling, by the same functional and shift, absorption would reach 1 per μm at 2.05 eV, which is 0.70 eV above its band gap of 1.35 eV; the spread between polarisations would be 0.18 eV; at 589 nm the absorption would be 1.9 per μm and the index 4.24; a film's efficiency would be 13.1%."]}, "run_times": {"this_property": ["r²SCAN single point (12 atoms, 36 k-points): 9 s on 4 vCPUs (Intel Xeon).", "HSE06 single point with band energies (12 atoms, 64 k-points, bands at 11 k-points): 45 s on 16 vCPUs (Intel Xeon).", "r²SCAN+SOC single point with band energies (12 atoms, 36 k-points, with a search for the band edges over many further k-points): 18 s on 16 vCPUs (Intel Xeon).", "r²SCAN+SOC single point with independent-particle optics (12 atoms, 162 k-points, 1,296-point k-mesh for the optics, 232 bands): 9.3 min on 16 vCPUs (Intel Xeon).", "r²SCAN single point with independent-particle optics (12 atoms, 162 k-points, 1,296-point k-mesh for the optics, 116 bands): 57 s on 16 vCPUs (Intel Xeon).", "r²SCAN single point with independent-particle optics (12 atoms, 80 k-points, 116 bands, k·p interpolation between the k-points): 95 s on 4 vCPUs (Intel Xeon).", "Together these used 3.1 vCPU-hours."]}}